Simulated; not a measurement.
{"formula": "TaNbMn2", "space_group": "P4/mmm", "property": "relaxed structure and formation energy", "method": {"name": "r²SCAN", "program": "dft", "known_error": "On alloys and other crystals with few anions or none in our tests, it missed measured formation enthalpies by 0.05 eV per atom and volumes by 1.5% on average. Its competing phases and elements may have used any of our builds. Put on one zero, their energies agreed within 0.13 meV per atom in nine of ten, but about one magnetic run in fifty ended in another state."}, "notes": ["A learned potential took the relaxation's first steps, and DFT finished it. No distortion of lower symmetry was looked for, except any that an order of spins or orbitals brings, so the crystal may be unstable against one.", "The values with spin–orbit coupling rest on a further run, with no atom moved. All the others leave it out.", "In our tests the cohesive energies of 22 transition metals missed by 0.4 eV per atom on average, and a compound carries its elements' errors in proportion.", "The states at the Fermi level are averaged over about 0.1 eV.", "The formation energy is relative to bcc Ta, bcc Nb and antiferromagnetic δ-Mn (lower in r²SCAN than its usual form)."], "caution": "Some of these results are doubtful; see the notes after them.", "structure": {"cell": {"a": 3.047, "c": 6.098}, "sites": [["Ta", "1a", 0, 0, 0], ["Nb", "1b", 0, 0, 0.5], ["Mn", "2h", 0.5, 0.5, 0.2495]], "relaxed_in": "r²SCAN", "before_relaxation": {"source": "a calculated one from the Alexandria database", "space_group": "P4/mmm", "cell": {"a": 3.066, "c": 6.133}, "sites": [["Ta", "1a", 0, 0, 0], ["Nb", "1b", 0, 0, 0.5], ["Mn", "2h", 0.5, 0.5, 0.2491]]}}, "values": {"formation_energy_eV_per_atom": -0.054, "energy_above_hull_meV_per_atom": 32, "cohesive_energy_eV_per_atom": 5.27, "band_gap_eV": 0.0, "states_at_fermi_level_per_eV_per_atom": 0.27, "unenhanced_sommerfeld_coefficient_mJ_per_K2_per_mol_of_atoms": 0.64, "density_g_per_cm3": 11.25, "volume_Å3_per_atom": 14.16, "magnetic_order": "none", "formation_energy_with_spin_orbit_eV_per_atom": -0.061, "band_gap_with_spin_orbit_eV": 0.0, "states_at_fermi_level_with_spin_orbit_per_eV_per_atom": 0.27, "dimensions_of_bonding": 3, "is_polar": false, "nearest_neighbours_Å": {"Nb–Mn": 2.64, "Ta–Mn": 2.64}, "neighbours": {"Ta": "8 Mn at 2.64 Å, 4 Ta at 3.05 Å and 2 Nb at 3.05 Å", "Nb": "8 Mn at 2.64 Å, 4 Nb at 3.05 Å and 2 Ta at 3.05 Å", "Mn": "4 Ta at 2.64 Å, 4 Nb at 2.64 Å and 6 Mn (1 at 3.04 and 5 at 3.05 Å)"}, "lowest_mixture_of_other_formulas": [{"formula": "TaMn", "space_group": "Pm-3m", "share_of_atoms": 0.5, "formation_energy_eV_per_atom": -0.131, "structure_is_by_analogy": true}, {"formula": "NbMn2", "space_group": "P6_3/mmc", "share_of_atoms": 0.375, "formation_energy_eV_per_atom": -0.055, "structure_is_from": "the Materials Project"}, {"formula": "Nb", "share_of_atoms": 0.125}], "energy_above_that_mixture_meV_per_atom": 32}, "notes_on_the_results": {"notes": ["The hull is built from a list of measured and predicted phases of these elements, in the same method. Most of those were relaxed by a learned potential and then loosely by DFT, which in a few left the potential's cell as it was. Where a further search of such a phase's structure and magnetic order ended lower and lowers the hull, that result counts.", "Another structure of this formula, one built by analogy with a form of TaNbTc₂, in space group Fm-3m, lies 1 meV per atom above the crystal, which counts as a tie, and has nearly the same volume.", "No lower state came from starting with parallel or opposed spins.", "Its electrons could fill whole bands, but these overlap the next by at least 1.57 eV."]}, "run_times": {"relaxation_and_ground_state": ["The learned potential PET-OMat, first guess at the structure, which DFT may not use (4 atoms): 10 s on 4 vCPUs (AMD EPYC).", "r²SCAN single point, 16 runs: from 6 s (4 atoms, 192 k-points, spin-polarised) to 18 s (8 atoms, 256 k-points, spin-polarised, light settings) on 4 vCPUs (AMD EPYC), summing to 3.4 min.", "r²SCAN relaxation (4 atoms, 648 k-points, 5 steps): 11 s on 4 vCPUs (AMD EPYC).", "r²SCAN relaxation (4 atoms, 3,584 k-points, 4 steps): 8 s on 16 vCPUs (AMD EPYC).", "r²SCAN single point, 2 runs (4 atoms, spin-polarised, light settings): 17 s (486 k-points) and 17 s (512 k-points) on 4 vCPUs (AMD EPYC).", "r²SCAN single point with band energies (4 atoms, 810 k-points, bands at 337 k-points): 9 s on 4 vCPUs (AMD EPYC).", "r²SCAN single point with density of states (4 atoms, 2,744 k-points): 15 s on 4 vCPUs (AMD EPYC).", "r²SCAN+SOC single point with density of states (4 atoms, 2,744 k-points): 24 s on 16 vCPUs (AMD EPYC).", "Together these used 27 vCPU-minutes."]}}